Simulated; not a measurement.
{"formula": "Fe6Al2B", "space_group": "Fm-3m", "property": "magnetic moments under pressure", "method": {"name": "r²SCAN, from cells of slightly less and more volume with the shape and atoms relaxed, at 0 K", "program": "dft", "known_error": "In our tests of r²SCAN on three strongly magnetic metals, the net moment's fall with pressure was within 12% of the measured one in two of them, but three times too small in YFe₂, and in 29 crystals whose d ln m/d ln V was 1 or more, another meta-GGA found no magnetic order in half, and typically differed by a factor of two in the rest."}, "notes": ["The remaining notes are on the crystal's structure and ground state.", "r²SCAN puts the magnetic metals Cr, Fe and Co too low in energy beside many of their compounds, so one that has been made can seem unstable, most of all where that element is among its competing phases.", "r²SCAN can give a metal moments that are too large, or that the real one lacks, and can choose the wrong order."], "structure": {"cell": {"a": 7.506}, "sites": [["Fe", "24e", 0.2645, 0, 0], ["Al", "8c", 0.25, 0.25, 0.25], ["B", "4a", 0, 0, 0]], "relaxed_in": "r²SCAN", "starting_structure": "a calculated one from the Alexandria database"}, "values": {"log_moment_slope_with_log_volume": 0.79, "hydrostatic_bulk_modulus_GPa": 159}, "ground_state": {"method": "r²SCAN", "program": "dft", "energy_above_hull_meV_per_atom": 151, "magnetic_order": "ferromagnetic"}, "notes_on_the_results": {"notes": ["With 2% less and more volume (steps of 0.02 in ln V), and the shape and atoms relaxed, in the same magnetic order, the pressure changes by +3.20 and −3.16 GPa, which is a bulk modulus of 159 GPa.", "The integral of the spin density's size, which is 1.87 μB per atom, changes by −1.79% when squeezed and by +1.37% when stretched, so d ln m/d ln V is 0.79. The net moment changes by −0.238 and +0.143 μB per formula unit."]}, "run_times": {"this_property": ["r²SCAN relaxation in a fixed cell, 3 runs (9 atoms, 1,024 k-points, spin-polarised, 3 steps): 9 to 11 s each on 16 vCPUs (AMD EPYC), summing to 31 s."]}}